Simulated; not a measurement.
{"formula": "Ba2FeZrO6", "space_group": "Fm-3m", "property": "magnetic ground state among collinear orders", "method": {"name": "r²SCAN+U (U = 2.5 eV on Fe)", "program": "dft", "known_error": "On oxides and halides with a U in our tests, it told rightly whether a magnet has a net moment or is an antiferromagnet in 158 of 184, missed measured ordered moments by 0.3 μB on average, and gave an order to 10 of 11 that really have none. Its competing phases and elements may have used any of our builds. Put on one zero, their energies agreed within 0.13 meV per atom in nine of ten, but about one magnetic run in fifty ended in another state."}, "notes": ["The moments are spins alone, and a site's is that within a sphere whose radius is about 0.4 of its atom's shortest bond."], "caution": "Some of these results are doubtful; see the notes after them.", "values": {"magnetic_order": "antiferromagnetic", "kind_of_order_is_decided_in_this_method": true, "net_moment_μB_per_formula_unit": 0.0, "site_moments_μB": {"Fe": [3.64, -3.64]}, "list_of_orders": [{"order": "the ground state's order (spins opposed in 2/3 of the Fe–Fe pairs at 5.77 Å)", "energy_meV_per_magnetic_atom": -7.3}, {"order": "parallel spins", "energy_meV_per_magnetic_atom": 0}, {"order": "spins opposed in 1/4 of the Fe–Fe pairs at 5.77 Å", "energy_meV_per_magnetic_atom": 42}, {"order": "spins opposed in half of the Fe–Fe pairs at 5.77 Å", "energy_meV_per_magnetic_atom": 199}]}, "structure": {"cell": {"a": 8.155}, "sites": [["Ba", "8c", 0.25, 0.25, 0.25], ["Fe", "4a", 0, 0, 0], ["Zr", "4b", 0.5, 0.5, 0.5], ["O", "24e", 0.2433, 0, 0]], "relaxed_in": "r²SCAN+U (U = 2.5 eV on Fe)", "starting_structure": "a calculated one from the Alexandria database"}, "ground_state": {"method": "r²SCAN+U", "program": "dft", "energy_above_hull_meV_per_atom": 48}, "notes_on_the_results": {"notes": ["By their coarse meshes of k-points, the list's energies can be several meV off.", "Spins are opposed in 2/3 of the Fe–Fe pairs at 5.77 Å and in none at 8.15 Å. The spins form alternating (100) layers, 4.1 Å apart.", "This is the lowest state found from five collinear starts. The list's distances and energies, per Fe, are from rougher runs with fewer k-points, on the structure relaxed from parallel spins. With the full k-points, and relaxed only where that promised a gain, this state lies 9.5 meV per Fe below parallel spins. Relaxing this order promised next to no gain, so its structure is the one to which the parallel start relaxed. The list leaves out the state without moments, which lies at +2517.", "The Fe ions lie on a symmetry axis and, by a rough count from the net moment, may have their d level partly filled, and no run started from a Jahn–Teller distortion that alternates from ion to ion. So r²SCAN+U could have missed a gap that needs such a distortion, or an order of the orbitals or charges.", "The electrons with a U may settle in several states, and this is the lowest that a search found in this cell.", "The crystal comes out as a metal with its U, which suits insulators: a U favours moments, and an order of charges or orbitals that would open a gap can be missed."]}}